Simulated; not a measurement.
{"formula": "Cs3AcNp2Te6", "space_group": "C2/m", "property": "refractive index and optical absorption", "method": {"name": "r²SCAN+rVV10 by independent particles, moved to HSE06's gap, without excitons, local fields, phonons or spin–orbit coupling", "program": "dft", "known_error": "We have no test on magnets, and in our tests on 54 other crystals with direct gaps over 1.2 eV, it missed the refractive index measured below the gap by 3% on average."}, "notes": ["In a magnet one shift for all transitions is crude, and those within an ion's own shell, which colour many such crystals, are missing. With Np, spin–orbit coupling could lower the edge by anything from almost nothing to about 1.2 eV, and no value from this spectrum is corrected for that. If p, d or f levels of Np and Te form a band edge, spin–orbit coupling mixes them, which can brighten a weak or forbidden transition, though not one that parity forbids, and can shrink the spread between polarisations. r²SCAN+rVV10 misplaces the f levels of Np, so the transitions from or to them are unreliable.", "Spin–orbit coupling, which is left out, splits a partly filled f shell, and may change the gap and this spectrum markedly.", "The onsets share the error of HSE06's gap. We have no test on such magnets, and in our tests on four magnetic dioxides of actinides HSE06 missed the measured gap by 0.3 eV on average.", "Coordinates of k are in the reciprocal axes of the conventional cell.", "The remaining notes are on the crystal's structure and ground state.", "A partly filled 5f shell has several states in r²SCAN, and a calculation can end in one that is up to 0.1 eV per atom above the lowest, with another gap and another ranking of the magnetic orders.", "The ground state's moments on neptunium are the spins alone, without the orbital moments that spin–orbit coupling brings. The real moments on neptunium, and their order, may be quite different, or they may vanish.", "Spin–orbit coupling, which is left out, splits the 5f bands of neptunium, and may change the band gap markedly.", "With moments on an open 5f shell, the gap in r²SCAN+rVV10 was typically one to two thirds of HSE06's in our tests, both without spin–orbit coupling, which may narrow them.", "r²SCAN+rVV10 can choose the wrong magnetic order, or give one to a crystal that really has none."], "caution": "Some of these results are doubtful; see the notes after them.", "values": {"refractive_index_at_long_wavelengths": 2.38, "electronic_permittivity": 5.68, "refractive_index_at_589_nm": 2.78, "refractive_index_at_589_nm_by_polarisation": {"nearly perpendicular to the ab plane": 2.46, "at 8° from a": 2.76, "along b": 3.1}, "birefringence_at_long_wavelengths": 0.193, "birefringence_at_589_nm": 0.634, "abbe_number": null, "onset_of_direct_absorption_at_1_per_μm_eV": 2.09, "onset_above_band_gap_eV": 0.49, "onset_of_direct_absorption_at_10_per_μm_eV": 2.5, "direct_absorption_at_589_nm_per_μm": 1.3, "efficiency_of_an_ideal_solar_cell_0.5_μm_thick_by_direct_absorption_percent": 15.0}, "structure": {"cell": {"a": 8.148, "b": 14.143, "c": 9.285, "beta": 107.18}, "sites": [["Cs", "2a", 0, 0, 0], ["Cs", "4g", 0, 0.3374, 0], ["Ac", "2d", 0, 0.5, 0.5], ["Np", "4h", 0, 0.1673, 0.5], ["Te", "4i", 0.2193, 0, 0.6968], ["Te", "8j", 0.2394, 0.3274, 0.6992]], "relaxed_in": "r²SCAN+rVV10", "starting_structure": "a calculated one from the Alexandria database"}, "ground_state": {"method": "r²SCAN+rVV10", "program": "dft", "energy_above_hull_meV_per_atom": 0, "magnetic_order": "ferromagnetic", "kind_of_order_is_decided_in_this_method": false}, "notes_on_the_results": {"notes": ["Every transition is moved up by 0.86 eV, which makes the least direct gap 2.05 eV, as in HSE06. The band gap in HSE06 is 1.59 eV, and without phonons nothing is absorbed between the two.", "The transition across r²SCAN+rVV10's least direct gap, at the zone-boundary point k = (0, 1, 0), is weak: its Kane energy 2|p|²/m is 0.94 eV, as a mean over polarisations. That is summed over the 2 transitions within about 0.03 eV of the lowest. The first transition at that point whose mean Kane energy is 1 eV or more lies 1.37 eV higher.", "Some polarisation reaches 1 per μm at 2.05 eV, and at 2.38 eV all of them do, a spread of 0.33 eV. The first polarisation lies along b and the last along c, 90° apart.", "Up to 9 eV, the mean ε₂, smoothed by 0.1 eV, has peaks of 2.2 at 2.6 eV, 5.6 at 4.5 eV and 7.9 at 6.7 eV.", "Light of 589 nm lies above the direct gap, so the index there is the real part of a complex one, which we haven't tested and which can change fast with the wavelength. The mean index rises by 0.0879 from 656 to 486 nm, for an Abbe number of 20.3, which doesn't count, since the crystal absorbs at or near those wavelengths.", "Sunlight (AM1.5G) offers 25.7 mA/cm² above the band gap of 1.59 eV, of which a film 500 nm thick on a mirror, with no reflection at its front, absorbs 12.8 by direct transitions. With only the radiative loss of a perfect absorber with that gap, a film's efficiency would be 15.0%. With so indirect a gap a real film also absorbs with a phonon's help, as silicon does, and could be far more efficient.", "The remaining notes are on the crystal's structure and ground state.", "The magnetic order is undecided, since the states that were compared may fill their orbitals differently."]}, "run_times": {"this_property": ["HSE06 single point with band energies, with its SCF unconverged, 2 runs (12 atoms, 12 k-points, bands at 3 k-points, spin-polarised): 70 s to 2.0 min each on 32 vCPUs (Intel Xeon).", "PBEsol+U single point, 3 runs (12 atoms, 5 k-points, spin-polarised): 21 s to 1.7 min each on 4 vCPUs (Intel Xeon), summing to 3.3 min.", "PBEsol+U search for the lowest filling of the orbitals (12 atoms, 5 k-points, spin-polarised, light settings): 66 s on 4 vCPUs (Intel Xeon).", "HSE06 single point with band energies (12 atoms, 12 k-points, bands at 3 k-points, spin-polarised): 8.1 min on 32 vCPUs (Intel Xeon).", "r²SCAN+rVV10 single point with independent-particle optics (12 atoms, 96 k-points, 121 empty bands, k·p interpolation between the k-points, spin-polarised): 31 min on 32 vCPUs (Intel Xeon).", "r²SCAN+rVV10 single point with independent-particle optics (12 atoms, 96 k-points, 1 k-point for the optics, 58 empty bands, spin-polarised): 13 min on 16 vCPUs (Intel Xeon).", "Together these used 27 vCPU-hours."]}}